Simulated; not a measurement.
{"formula": "Sc2Pt4AlSn", "space_group": "Amm2", "property": "plasma frequency and Fermi velocity", "method": {"name": "r²SCAN", "program": "The DFT code and BoltzTraP2 26.3.1", "known_error": "In our tests on 28 metals, its plasma frequencies missed the measured ones by 13% in the median and were mostly too high, most of all in the magnets Fe and FeSn, at 1.7 and 2.6 times the measured."}, "notes": ["BoltzTraP2 interpolated the bands from 1745 irreducible k-points. The sums over the Fermi surface are at 300 K, without spin–orbit coupling. The plasma frequency is Drude's, unscreened. All electrons are taken to have one mean free path λ, which isn't calculated. Correlations that make electrons heavier are left out."], "values": {"plasma_frequency_eV": 3.32, "rms_fermi_velocity_1e5_m_per_s": 4.81, "resistivity_times_mean_free_path_1e-16_ohm_m2": 23.9, "lowest_plasma_frequency_eV": 2.48, "highest_plasma_frequency_eV": 4.55, "resistivity_times_mean_free_path_along_best_axis_1e-16_ohm_m2": 13.8, "resistivity_times_mean_free_path_along_worst_axis_1e-16_ohm_m2": 41.0}, "structure": {"cell": {"a": 7.267, "b": 3.463, "c": 11.155}, "sites": [["Sc", "2a", 0, 0, 0], ["Sc", "2b", 0.5, 0, 0.0566], ["Pt", "4c", 0.1933, 0, 0.6559], ["Pt", "4c", 0.2875, 0, 0.41], ["Al", "2a", 0, 0, 0.2721], ["Sn", "2b", 0.5, 0, 0.7843]], "relaxed_in": "r²SCAN", "starting_structure": "a calculated one from the Open Quantum Materials Database"}, "ground_state": {"method": "r²SCAN", "program": "dft", "energy_above_hull_meV_per_atom": 87, "magnetic_order": "none"}, "notes_on_the_results": {"notes": ["The plasma frequency is 4.55 eV along b, 2.51 along a and 2.48 along c, with a root mean square of 3.32. On their own k-mesh, these sums have 0.32 states per eV and atom at the Fermi level.", "The resistivity times λ is 13.8 × 10⁻¹⁶ Ω m² along b, 34.8 along a and 41.0 along c, with a harmonic mean of 23.9."]}, "run_times": {"this_property": ["r²SCAN single point with band energies (8 atoms, 324 k-points, bands at 102 k-points): 25 s on 4 vCPUs (AMD EPYC).", "r²SCAN single point with band energies, 7 runs (8 atoms, 324 k-points): from 15 s (bands at 264 k-points) to 27 s (bands at 872 k-points) on 16 vCPUs (AMD EPYC), summing to 2.5 min.", "BoltzTraP2, band interpolation and Boltzmann transport, 4 runs (8 atoms, 5 bands): from 5 s (102 irreducible k-points) to 31 s (1,745 irreducible k-points) on 4 vCPUs, summing to 51 s.", "Together these used 45 vCPU-minutes."]}}